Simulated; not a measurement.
{"formula": "Rh2NiAl", "space_group": "P4/mmm", "property": "relaxed structure and formation energy", "method": {"name": "r²SCAN", "program": "dft", "known_error": "On magnetic metals in our tests, it missed measured formation enthalpies by 0.08 eV per atom and volumes by 2% on average. Its competing phases and elements may have used any of our builds. Put on one zero, their energies agreed within 0.13 meV per atom in nine of ten, but about one magnetic run in fifty ended in another state."}, "notes": ["A learned potential took the relaxation's first steps, and DFT finished it. No distortion of lower symmetry was looked for, except any that an order of spins or orbitals brings, so the crystal may be unstable against one.", "The hull is built from a list of measured and predicted phases of these elements, in the same method. Most of those were relaxed by a learned potential and then loosely by DFT, which in a few left the potential's cell as it was.", "In our tests the cohesive energies of 22 transition metals missed by 0.4 eV per atom on average, and a compound carries its elements' errors in proportion.", "The states at the Fermi level are averaged over about 0.1 eV.", "The formation energy is relative to fcc Rh, ferromagnetic fcc Ni and fcc Al.", "r²SCAN can give a metal moments that are too large, or that the real one lacks, and can choose the wrong order."], "structure": {"cell": {"a": 4.143, "c": 2.977}, "sites": [["Rh", "2e", 0, 0.5, 0.5], ["Ni", "1a", 0, 0, 0], ["Al", "1c", 0.5, 0.5, 0]], "relaxed_in": "r²SCAN", "before_relaxation": {"source": "a calculated one from the Open Quantum Materials Database", "space_group": "P4/mmm", "cell": {"a": 4.11, "c": 3.082}, "sites": [["Rh", "2e", 0, 0.5, 0.5], ["Ni", "1a", 0, 0, 0], ["Al", "1c", 0.5, 0.5, 0]]}}, "values": {"formation_energy_eV_per_atom": -0.57, "energy_above_hull_meV_per_atom": 24, "cohesive_energy_eV_per_atom": 5.35, "band_gap_eV": 0.0, "states_at_fermi_level_per_eV_per_atom": 0.88, "unenhanced_sommerfeld_coefficient_mJ_per_K2_per_mol_of_atoms": 2.08, "density_g_per_cm3": 9.47, "volume_Å3_per_atom": 12.77, "magnetic_order": "antiferromagnetic", "kind_of_order_is_decided_in_this_method": true, "net_moment_μB_per_formula_unit": 0.0, "dimensions_of_bonding": 3, "is_polar": false, "nearest_neighbours_Å": {"Rh–Al": 2.55, "Rh–Ni": 2.55}, "neighbours": {"Rh": "4 Ni at 2.55 Å, 4 Al at 2.55 Å and 6 Rh (4 at 2.93 and 2 at 2.98 Å)", "Ni": "8 Rh at 2.55 Å, 4 Al at 2.93 Å and 2 Ni at 2.98 Å", "Al": "8 Rh at 2.55 Å, 4 Ni at 2.93 Å and 2 Al at 2.98 Å"}, "lowest_mixture_of_other_formulas": [{"formula": "NiRh6Al5", "space_group": "Cmmm", "share_of_atoms": 0.6, "formation_energy_eV_per_atom": -0.989, "structure_is_by_analogy": true}, {"formula": "Ni4Rh", "space_group": "I4/m", "share_of_atoms": 0.25, "formation_energy_eV_per_atom": -0.002, "structure_is_from": "Alexandria"}, {"formula": "Rh", "share_of_atoms": 0.15}], "energy_above_that_mixture_meV_per_atom": 24}, "notes_on_the_results": {"notes": ["Another structure of this formula, one built by analogy with a form of Rh₂NiGa, in space group Fm-3m, lies 2 meV per atom below the crystal, which counts as a tie, and has nearly the same volume.", "The relaxed crystal is itself among the listed phases, one from OQMD."]}, "run_times": {"relaxation_and_ground_state": ["The learned potential PET-OMat, first guess at the structure, which DFT may not use (4 atoms): 12 s on 4 vCPUs (AMD EPYC).", "r²SCAN single point, 13 runs: from 5 s (4 atoms, 882 k-points, light settings) to 22 s (8 atoms, 448 k-points, spin-polarised, light settings) on 4 vCPUs (AMD EPYC), summing to 2.8 min.", "r²SCAN single point, 3 runs (spin-polarised): from 8 s (8 atoms, 8×8×8 k-mesh, light settings) to 20 s (16 atoms, 256 k-points, light settings) on 16 vCPUs (AMD EPYC), summing to 44 s.", "r²SCAN relaxation (4 atoms, 700 k-points, spin-polarised, 4 steps): 14 s on 4 vCPUs (AMD EPYC).", "r²SCAN relaxation, 2 runs (spin-polarised, 4 steps): 16 s (4 atoms, 4,032 k-points) and 26 s (8 atoms, 2,016 k-points) on 16 vCPUs (AMD EPYC).", "r²SCAN single point with band energies (8 atoms, 2,016 k-points, bands at 207 k-points, spin-polarised): 22 s on 16 vCPUs (AMD EPYC).", "Together these used 42 vCPU-minutes."]}}